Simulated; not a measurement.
{"formula": "FeTa3(PO4)6", "space_group": "R3", "property": "magnetic ground state among collinear orders", "method": {"name": "r²SCAN+U (U = 2.5 eV on Fe)", "program": "dft", "known_error": "On oxides and halides with a U in our tests, it told rightly whether a magnet has a net moment or is an antiferromagnet in 158 of 184, missed measured ordered moments by 0.3 μB on average, and gave an order to 10 of 11 that really have none. Its competing phases and elements may have used one too. Put on one zero, their energies agreed within 0.13 meV per atom in nine of ten, but about one magnetic run in fifty ended in another state."}, "notes": ["The moments are spins alone, and a site's is that within a sphere whose radius is about 0.4 of its atom's shortest bond.", "A label such as O4 counts that element's sites, in the structure's order.", "The values with spin–orbit coupling rest on a further run, with no atom moved and the spins started along c. All the others leave it out.", "In our tests on oxides, the gap in r²SCAN with a U missed measured ones by 0.5 eV on average, and was about as often too wide as too narrow."], "caution": "Some of these results are doubtful; see the notes after them.", "structure": {"cell": {"a": 8.631, "c": 22.273}, "sites": [["Fe", "3a", 0, 0, 0.001], ["Ta", "3a", 0, 0, 0.2174], ["Ta", "3a", 0, 0, 0.5004], ["Ta", "3a", 0, 0, 0.7157], ["P", "9b", 0.0029, 0.2803, 0.1065], ["P", "9b", 0.0039, 0.717, 0.6092], ["O", "9b", 0.0119, 0.8229, 0.5525], ["O", "9b", 0.0169, 0.824, 0.2669], ["O", "9b", 0.0473, 0.2086, 0.7636], ["O", "9b", 0.0537, 0.21, 0.0534], ["O", "9b", 0.1512, 0.4749, 0.1185], ["O", "9b", 0.1756, 0.7179, 0.6171], ["O", "9b", 0.1614, 0.4717, 0.8309], ["O", "9b", 0.1753, 0.711, 0.3296]], "relaxed_in": "r²SCAN+U (U = 2.5 eV on Fe)", "starting_structure": "a guess, made by putting other elements into another crystal's structure, and relaxing or resizing it with learned potentials"}, "values": {"magnetic_order": "ferromagnetic", "kind_of_order_is_decided_in_this_method": false, "net_moment_μB_per_formula_unit": 5.0, "magnetisation_T": 0.12, "site_moments_μB": {"Fe": 4.11, "O4": 0.06, "O6": 0.06}, "with_spin_orbit": {"sizes_of_spin_moments_μB": {"Fe": 4.11}, "net_spin_moment_μB_per_formula_unit": 5.0}, "without_it_on_the_same_k_points": {"sizes_of_spin_moments_μB": {"Fe": 4.11}, "net_spin_moment_μB_per_formula_unit": 5.0}, "list_of_orders": [{"order": "spins opposed in none of the Fe–Fe pairs at 8.63 Å and all at 8.94 Å", "energy_meV_per_magnetic_atom": -0.2}, {"order": "spins opposed in 2/3 of the Fe–Fe pairs at 8.63 Å and 1/3 at 8.94 Å", "energy_meV_per_magnetic_atom": -0.2}, {"order": "spins opposed in 2/3 of the Fe–Fe pairs at 8.63 Å and 2/3 at 8.94 Å", "energy_meV_per_magnetic_atom": 0.0}, {"order": "parallel spins", "energy_meV_per_magnetic_atom": 0}]}, "ground_state": {"method": "r²SCAN+U", "program": "dft", "energy_above_hull_meV_per_atom": 0}, "notes_on_the_results": {"notes": ["By their coarse meshes of k-points, the list's energies can be several meV off.", "The magnetic order is undecided, since the lowest states are too close to rank with confidence. One of them has opposed spins and no net moment, and the values are for another. The spins lie 8.6 Å or more apart and hardly couple, so they would be paramagnetic at all but the lowest temperatures.", "No state is clearly lower than this one, of those found from five collinear starts. The list's distances and energies, per Fe, are from rougher runs with fewer k-points, on the structure relaxed from parallel spins. With the full k-points, and relaxed only where that promised a gain, the best other state lies 0.1 meV per Fe lower. That is so slight that parallel spins are shown by convention. The list leaves out the state without moments, which lies at +3417."]}}